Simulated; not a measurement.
{"material": "amorphous Al₇₉La₁₄B₇ oxynitride with 10% N", "family": "silicate glasses and oxynitrides", "design": {"base": "Al", "second": "La", "second_percent": 14, "third": "B", "third_percent": 7, "fourth": null, "fourth_percent": 0, "nitrogen": 10}, "nominal_atomic_percent": {"Al": 32.53, "B": 2.88, "La": 5.76, "N": 5.88, "O": 52.94}, "method": "One cell of this glass, which learned potentials quenched from the melt and DFT then relaxed. One cell's values scatter about the glass's. Springs kept the hot anions from pairing. So fast a quench leaves more disorder than a real glass has, and the composition may really crystallise or unmix. VASP then calculated the cells in r²SCAN+rVV10 at one k-point, without spin. A cell counts as relaxed if no force is over 0.15 eV/Å. A learned potential proposes how the ions follow a strain or a field, and directions in which it slides are pinned. That can leave one cell's modulus a fifth too high. The moduli are Voigt's averages, an upper bound. Neighbours are counted within 1.32 times the cation's usual distance to its three nearest anions, and their means are over the cations. The mean bond length averages each kind of bond's median. The formation energy is from the elements' crystals and molecules, whose runs had their own cutoff and k-meshes, with no correction. ε∞ and the Born charges are plain r²SCAN's. The spectrum is VASP's r²SCAN+U, with a U of 3 eV on La's 4f shell, in Dudarev's form. It is of independent electrons on a 2×2×2 mesh, with the empty bands raised by HSE06's shift from r²SCAN+U's levels. Tauc's line is fitted where α is 30,000 to 200,000 per cm, and no gap is given where it ends well below the cells' lowest transitions. The index is at 633 nm, from ε∞ in a finite field, with that spectrum's dispersion.", "check_against_measurements": {"summary": "Against measurements on dense films and bulk glasses of oxides and oxynitrides, this method's mean error, and its root-mean-square error in a change, were: density 1% low and 5% (45 cases); Young's modulus 18% low and 21% (29 cases); index 1% high and 3% (34 cases); dielectric constant κ 3% low and 37% (76 cases); Tauc gap 13% low and 23% (31 cases, and 1 with no value). Over amorphous materials of all sorts, they were 1% high and 2% for 50 bond lengths, and 1% high and 13% for 53 coordination numbers. No formation energy or thermal conductivity was compared. Those cases had no U on La, so the Tauc gap and the index with it haven't been compared with measurements.", "properties": {"density": {"bar": "met", "least_change_taken_as_resolved": "12%"}, "Young's modulus": {"bar": "missed, with an error in a change of 21% (23% among films), against a bar of 11% and 64% for predicting no change", "least_change_taken_as_resolved": "26%"}, "refractive index": {"bar": "missed, with an error in a change of 4.1% among films, against a bar of 3.5% and 19% for predicting no change", "least_change_taken_as_resolved": "7%"}, "dielectric constant κ": {"bar": "missed, with an error in a change of 37% (45% among films), against a bar of 15% and 90% for predicting no change", "least_change_taken_as_resolved": "45%"}, "Tauc gap": {"bar": "missed, with an error in a change of 23%, against a bar of 9% and 39% for predicting no change", "least_change_taken_as_resolved": "26%"}, "mean bond length": {"bar": "missed, with an error in a change of 2.7% among films, against a bar of 2% and 22% for predicting no change", "least_change_taken_as_resolved": "4%"}, "mean coordination number": {"bar": "missed, with an error in a change of 13% (15% among films), against a bar of 10% and 69% for predicting no change", "least_change_taken_as_resolved": "17%"}}}, "caution": "Some of these results are doubtful; see the notes after them.", "atoms_in_the_cell": {"Al": 33, "B": 3, "La": 6, "N": 6, "O": 54}, "density_g_per_cm3": 3.737, "youngs_modulus_gpa": 129.671, "mean_coordination": 4.762, "mean_bond_length_angstrom": 1.963, "formation_energy_ev_per_atom": -3.037, "static_dielectric_constant": 10.61, "refractive_index": 1.783, "tauc_gap_ev": 5.344, "bulk_modulus_gpa": 101.555, "shear_modulus_gpa": 50.37, "electronic_dielectric_constant": 3.113, "hse06_gap_between_levels_at_gamma_ev": 4.542, "failures": [], "structure_from_the_learned_potential": {"cubic_cell_side_angstrom": 10.642, "positions_angstrom": {"Al": [[9.009, 3.006, 0.316], [1.361, 1.631, 10.044], [2.456, 6.301, 5.772], [7.608, 3.039, 7.924], [10.122, 4.952, 6.195], [7.42, 9.76, 7.478], [3.351, 5.379, 0.303], [3.947, 8.543, 0.733], [5.265, 6.821, 9.154], [8.387, 0.526, 3.365], [0.801, 4.499, 9.327], [5.939, 6.725, 1.245], [9.656, 2.049, 5.277], [7.297, 4.019, 2.256], [5.209, 7.632, 5.967], [9.764, 1.445, 8.148], [2.918, 2.594, 2.019], [10.516, 3.345, 3.122], [6.528, 2.377, 5.085], [6.153, 4.163, 9.804], [5.171, 0.547, 2.089], [0.385, 10.407, 4.031], [10.051, 9.631, 8.737], [9.494, 7.615, 2.222], [9.995, 0.323, 1.031], [2.238, 10.453, 1.85], [0.857, 6.389, 3.604], [6.825, 5.475, 6.544], [1.983, 1.667, 4.665], [2.898, 9.186, 5.042], [0.181, 5.671, 0.998], [5.862, 10.051, 4.859], [5.308, 1.026, 9.386]], "B": [[1.394, 8.193, 1.081], [6.832, 9.078, 2.523], [4.045, 0.96, 5.905]], "La": [[9.709, 8.149, 5.787], [2.524, 9.555, 8.378], [3.714, 3.353, 7.811], [4.445, 4.821, 3.789], [8.868, 6.409, 9.118], [7.322, 9.569, 10.563]], "N": [[0.601, 0.533, 8.78], [5.414, 1.0, 5.623], [6.555, 10.33, 3.175], [4.577, 5.113, 9.585], [0.741, 7.391, 1.904], [2.151, 9.018, 0.377]], "O": [[8.001, 1.46, 4.897], [4.332, 1.911, 2.734], [3.351, 4.889, 6.189], [9.642, 9.693, 10.471], [1.633, 5.646, 10.436], [8.58, 5.875, 6.445], [3.932, 9.921, 1.879], [8.073, 8.596, 2.267], [8.996, 3.574, 2.111], [5.934, 2.63, 8.833], [9.34, 9.878, 4.237], [6.634, 3.617, 6.401], [3.393, 4.181, 1.546], [4.117, 6.781, 1.157], [9.273, 6.6, 0.795], [3.297, 7.755, 6.407], [1.145, 8.9, 4.868], [8.606, 2.248, 9.296], [6.364, 10.539, 8.574], [0.474, 10.238, 2.176], [2.338, 1.345, 0.893], [3.308, 10.462, 6.249], [2.299, 0.132, 3.752], [6.393, 5.523, 2.329], [9.005, 10.599, 7.462], [3.645, 1.019, 8.888], [0.692, 6.137, 5.57], [0.331, 8.36, 7.995], [0.066, 4.974, 7.863], [4.486, 8.357, 9.654], [5.884, 8.428, 1.718], [6.451, 3.326, 3.627], [4.614, 8.8, 4.629], [6.703, 8.995, 6.054], [8.382, 0.642, 1.56], [1.837, 3.14, 9.257], [10.073, 4.43, 10.435], [10.137, 3.749, 4.879], [10.51, 1.915, 0.455], [8.245, 8.543, 8.486], [5.847, 6.161, 5.167], [7.179, 3.656, 0.49], [9.169, 2.633, 6.961], [9.75, 6.944, 3.798], [2.624, 6.406, 3.994], [3.266, 2.126, 5.752], [5.868, 6.819, 7.505], [6.665, 6.852, 10.291], [0.533, 4.928, 2.552], [1.72, 2.799, 3.345], [0.541, 1.075, 5.505], [5.71, 0.658, 0.407], [9.994, 1.595, 3.447], [7.339, 4.717, 8.535]]}}, "structure_relaxed_by_dft": {"cubic_cell_side_angstrom": 10.632, "positions_angstrom": {"Al": [[9.005, 2.996, 0.324], [1.391, 1.618, 10.023], [2.443, 6.295, 5.77], [7.595, 3.025, 7.921], [10.101, 4.95, 6.183], [7.412, 9.748, 7.467], [3.343, 5.381, 0.299], [3.961, 8.544, 0.752], [5.264, 6.825, 9.138], [8.378, 0.53, 3.35], [0.798, 4.494, 9.317], [5.937, 6.718, 1.236], [9.645, 2.044, 5.274], [7.295, 4.018, 2.26], [5.202, 7.618, 5.955], [9.762, 1.441, 8.146], [2.911, 2.591, 2.02], [10.512, 3.341, 3.12], [6.52, 2.382, 5.079], [6.14, 4.151, 9.8], [5.159, 0.554, 2.092], [0.378, 10.412, 4.019], [10.031, 9.611, 8.727], [9.48, 7.611, 2.21], [9.995, 0.322, 1.016], [2.237, 10.438, 1.856], [0.851, 6.381, 3.599], [6.812, 5.467, 6.543], [1.982, 1.673, 4.672], [2.895, 9.177, 5.036], [0.19, 5.675, 0.993], [5.874, 10.038, 4.857], [5.287, 1.014, 9.376]], "B": [[1.395, 8.193, 1.092], [6.813, 9.069, 2.524], [4.057, 0.956, 5.9]], "La": [[9.69, 8.147, 5.771], [2.509, 9.522, 8.369], [3.709, 3.352, 7.799], [4.438, 4.821, 3.762], [8.867, 6.381, 9.101], [7.308, 9.551, 10.543]], "N": [[0.599, 0.515, 8.781], [5.424, 0.996, 5.624], [6.55, 10.326, 3.166], [4.578, 5.118, 9.579], [0.742, 7.377, 1.903], [2.158, 9.017, 0.39]], "O": [[7.994, 1.476, 4.866], [4.328, 1.92, 2.742], [3.337, 4.882, 6.19], [9.63, 9.674, 10.462], [1.629, 5.658, 10.413], [8.567, 5.872, 6.438], [3.927, 9.909, 1.909], [8.053, 8.581, 2.261], [8.989, 3.553, 2.119], [5.919, 2.616, 8.834], [9.322, 9.875, 4.232], [6.619, 3.613, 6.399], [3.375, 4.174, 1.53], [4.111, 6.775, 1.161], [9.271, 6.606, 0.775], [3.293, 7.746, 6.401], [1.144, 8.895, 4.855], [8.603, 2.245, 9.294], [6.344, 10.521, 8.556], [0.471, 10.218, 2.168], [2.345, 1.338, 0.897], [3.309, 10.45, 6.242], [2.286, 0.147, 3.752], [6.397, 5.526, 2.329], [8.992, 10.592, 7.458], [3.614, 1.011, 8.896], [0.683, 6.127, 5.554], [0.337, 8.345, 7.985], [0.061, 4.957, 7.848], [4.482, 8.359, 9.651], [5.866, 8.426, 1.702], [6.44, 3.334, 3.627], [4.617, 8.799, 4.629], [6.724, 8.974, 6.036], [8.38, 0.654, 1.55], [1.841, 3.141, 9.254], [10.064, 4.426, 10.43], [10.12, 3.745, 4.875], [10.519, 1.916, 0.45], [8.252, 8.532, 8.469], [5.837, 6.146, 5.159], [7.172, 3.651, 0.496], [9.147, 2.619, 6.954], [9.73, 6.933, 3.785], [2.621, 6.41, 3.994], [3.282, 2.128, 5.74], [5.868, 6.818, 7.492], [6.666, 6.87, 10.275], [0.532, 4.917, 2.546], [1.722, 2.804, 3.349], [0.542, 1.086, 5.522], [5.686, 0.639, 0.407], [10.011, 1.578, 3.45], [7.319, 4.707, 8.526]]}}, "notes_on_the_results": {"known_limit": "Over the 6 cells of amorphous Al₇₉La₁₄B₇ oxynitride with 10% N, 2 of the 18 B atoms have only two neighbours. The learned potential's fast quench often leaves such atoms, so boron's coordination here, and the properties that depend on it, needn't be a real glass's."}, "run_times": ["melt and quench on the learned potential PET-MAD-S 1.6, 6 runs (102 atoms): 3,158 to 4,599 s each on 4 vCPUs (AMD EPYC, Intel Xeon).", "r²SCAN+rVV10 relaxation in VASP, 6 runs (102 atoms): 250 to 447 s each on 16 vCPUs (AMD EPYC, Intel Xeon).", "r²SCAN response to a field in VASP, 4 runs (102 atoms): 740 to 1,216 s each on 16 vCPUs (Intel Xeon).", "r²SCAN+rVV10 force constants in VASP, 4 runs (102 atoms): 528 to 970 s each on 16 vCPUs (AMD EPYC, Intel Xeon).", "r²SCAN+rVV10 elastic constants in VASP, 6 runs (102 atoms): 748 to 1,933 s each on 16 vCPUs (AMD EPYC, Intel Xeon).", "HSE06 levels in VASP, 4 runs (102 atoms): 116 to 225 s each on 16 vCPUs (AMD EPYC, Intel Xeon).", "r²SCAN+U levels in VASP, 4 runs (102 atoms): 137 to 227 s each on 4 vCPUs (AMD EPYC).", "r²SCAN+U optical spectrum in VASP, 4 runs (102 atoms): 413 to 785 s each on 16 vCPUs (AMD EPYC)."]}